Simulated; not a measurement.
{"molecule": "tBu-dad", "what": "The cross section and rate for the ionisation of 1,4-di-tert-butyl-1,4-diazabutadiene by electrons, with its polarisability, in the gas", "formula": "C10H20N2", "smiles": "CC(C)(C)N=CC=NC(C)(C)C", "about": "Each species is calculated as one molecule in vacuum, in its lowest form found. Molecules are chosen to fill series, and some have never been made.", "method": {"structure": "The lowest form found of the neutral, a singlet, from starts that the learned potential OrbMol-v2 proposed. It was relaxed in ωB97X-D3(BJ), in PySCF.", "cross_section": "The binary-encounter-Bethe (BEB) model of Kim and Rudd (Phys. Rev. A 50, 3954), a formula with no fitted constant, on the binding and kinetic energies of Hartree–Fock orbitals from PySCF 2.15.1. Those are in def2-TZVP. The level with the largest share (59%) of the orbital that ωB97X-D3(BJ)'s ion lacks is moved to ωB97M-V's vertical ionisation energy, as is any that lies above that, and the others keep Hartree–Fock's energies, which are often too deep. The rates depend strongly on those levels, so they're rougher than the peak. It's the total over all the ions that a collision gives, but leaves out excitation followed by autoionisation. Orbitals of like energies are listed together.", "on_G₀W₀'s_levels": "The same sum, on ωB97X-D3(BJ)'s orbitals in that basis, with their binding energies from PySCF's G₀W₀ (density-fitted, by analytic continuation), and with no level moved. Each estimates a band of the photoelectron spectrum, without spin–orbit coupling, though beyond about 20 eV a real band often breaks up into satellites. Levels that DFT puts deeper than 40 eV only keep DFT's energies, and are marked so. A level's make-up is Löwdin's, in the free atoms' orbitals.", "dipole_and_polarisability": "ωB97M-V without its VV10 term, in PySCF, with all electrons in x2c-TZVPPall and diffuse functions. The polarisability is the electronic part alone, from the dipole in small static fields."}, "checks_against_measurements": ["On 13 measured peak cross sections of main-group molecules (etchants, CO2 and halides of Si, Ga, Ge and Sn), BEB on Hartree–Fock's levels is off by a mean of 1.54 Å² (20.6%), and it misses the limits that were set beforehand (20% in values, 50% in their differences, and 85% of those with the right sign). Its mean signed error is -9.8%, and its largest is 3.71 Å². Its differences between related molecules are 38% off, and 10 of the 11 that are clearly not zero have the right sign. On those 13, BEB on G₀W₀'s levels is off by 22.7%, and misses the limits too. On 7 more (alcohols, oxides of nitrogen and C2H2), which are too few to judge, the two are off by 12.5% and 20.6%, or 16.1% and 19.5% with a rough value for SiMe4.", "The rates, and the cross sections away from the peak, aren't checked.", "On 240 measured photoelectron bands up to 20 eV, of 50 small closed-shell molecules with no metal (matched in order), G₀W₀ is off by a mean of 0.24 eV (1.6%) and at most 1.0 eV, which passes the limit of 3% that was set beforehand. On 58 measured first bands of closed shells, many with heavy atoms, G₀W₀ is off by a mean of 0.15 eV (1.3%) and at most 0.5 eV, which passes the limit of 3% that was set beforehand. Radicals' aren't checked.", "On 16 measured polarisabilities (of hydrides, halides, three metallocenes and OsO4), ωB97M-V is off by a mean of 0.31 Å³ (3.6%), which passes the limit of 6% that was set beforehand, as do its trends. Its mean signed error is -2.2%, and its largest is 0.93 Å³. Its differences between related molecules are 11% off, and 23 of the 23 that are clearly not zero have the right sign."], "vertical_ionisation_energy_eV": {"ωB97M-V": 9.13, "PBE0-D3(BJ)": 8.8, "r²SCAN-D4": 8.45, "B2GP-PLYP-D3(BJ)": 9.16}, "Hartree–Fock_orbitals_[binding_eV,kinetic_eV,electrons]": [[10.3, 39.9, 2], [10.7, 44.7, 2, "moved to the ionisation energy"], [11.1, 47.0, 2], [12.3, 34.3, 2], [12.6, 37.3, 2], [13.1, 34.0, 4], [13.5, 31.3, 2], [13.9, 28.4, 4], [14.2, 33.6, 4], [14.4, 31.3, 2], [14.8, 27.7, 6], [15.8, 28.0, 2], [16.4, 26.7, 6], [17.4, 31.9, 4], [18.0, 33.0, 2], [19.7, 41.2, 2], [20.2, 31.3, 2], [21.7, 42.0, 2], [24.4, 42.3, 2], [25.4, 34.8, 8], [28.8, 40.9, 2], [29.5, 38.2, 2], [33.3, 50.1, 2], [34.0, 49.4, 2], [305.8, 435.9, 20], [423.4, 602.0, 4]], "BEB_cross_section_Å²": {"10 eV": 0.115, "12 eV": 0.652, "15 eV": 2.59, "20 eV": 8.51, "30 eV": 17.9, "50 eV": 26.1, "70 eV": 28.1, "100 eV": 27.7, "200 eV": 22.2, "500 eV": 13.1, "1000 eV": 7.94}, "its_peak": {"eV": 78, "Å²": 28.2}, "BEB_rate_coefficient_for_Maxwellian_electrons_m³_per_s": {"kT = 2 eV": {"value": 4.6e-16, "with_the_methods'_highest_and_lowest_ionisation_energies": [4.5e-16, 5.5e-16]}, "kT = 3 eV": {"value": 4.1e-15, "with_the_methods'_highest_and_lowest_ionisation_energies": [4.1e-15, 4.5e-15]}, "kT = 5 eV": {"value": 3e-14, "with_the_methods'_highest_and_lowest_ionisation_energies": [3e-14, 3.2e-14]}, "kT = 10 eV": {"value": 1.8e-13, "with_the_methods'_highest_and_lowest_ionisation_energies": [1.8e-13, 1.8e-13]}}, "on_G₀W₀'s_levels": {"G₀W₀_levels_[binding_eV,kinetic_eV,electrons,make-up]": [[9.4, 46.1, 2, "57% N 2p"], [9.6, 48.9, 2, "65% N 2p"], [10.0, 42.2, 2, "48% N 2p, 46% C 2p"], [11.7, 36.8, 4, "76% C 2p"], [12.2, 34.4, 4, "64% C 2p, 26% H 1s"], [12.8, 31.7, 2, "57% C 2p, 24% H 1s"], [13.0, 36.0, 2, "51% C 2p, 31% H 1s"], [13.2, 29.2, 4, "57% C 2p, 41% H 1s"], [13.4, 33.4, 4, "54% C 2p, 34% H 1s"], [14.0, 28.4, 6, "58% C 2p, 32% H 1s"], [14.7, 28.7, 2, "65% C 2p, 28% H 1s"], [15.3, 27.5, 6, "65% C 2p, 24% H 1s"], [15.6, 32.0, 2, "60% C 2p"], [16.3, 32.1, 4, "60% C 2p, 21% H 1s"], [17.7, 42.2, 2, "45% C 2p, 22% C 2s"], [18.2, 31.3, 2, "49% C 2p, 26% H 1s"], [19.3, 42.9, 2, "28% C 2s, 26% N 2p"], [21.4, 42.9, 2, "32% C 2p, 32% C 2s"], [22.4, 35.6, 8, "46% C 2s, 32% H 1s"], [24.9, 42.3, 2, "50% C 2s"], [25.4, 39.3, 2, "60% C 2s"], [28.1, 50.3, 2, "38% N 2s, 28% C 2s"], [28.7, 49.8, 2, "38% C 2s, 38% N 2s"], [279.8, 435.5, 20, "99% C 1s", "DFT's"], [392.0, 601.3, 4, "100% N 1s", "DFT's"]], "BEB_cross_section_Å²": {"10 eV": 0.106, "12 eV": 0.86, "15 eV": 3.77, "20 eV": 10.9, "30 eV": 21.4, "50 eV": 30.1, "70 eV": 31.9, "100 eV": 31.1, "200 eV": 24.6, "500 eV": 14.4, "1000 eV": 8.72}, "its_peak": {"eV": 74, "Å²": 32.0}, "BEB_rate_coefficient_for_Maxwellian_electrons_m³_per_s": {"kT = 2 eV": 6.2e-16, "kT = 3 eV": 5.4e-15, "kT = 5 eV": 3.8e-14, "kT = 10 eV": 2.1e-13}, "agreement": "Its first level, at 9.44 eV, is 3% above ωB97M-V's vertical ionisation energy. Its peak is 13% above that on Hartree–Fock's levels, and its rate at kT = 3 eV is 32% above theirs."}, "in_ωB97M-V": {"dipole_moment_D": 0.0, "mean_polarisability_Å³": 22.3}, "atoms_in_ωB97X-D3(BJ)_Å": "C 0.000 0.000 0.000; C 0.384 -1.451 0.312; C -0.362 -2.404 -0.632; C 0.035 -1.782 1.770; N 1.813 -1.770 0.162; C 2.654 -0.901 -0.206; C 4.084 -1.275 -0.336; N 4.925 -0.406 -0.704; C 6.354 -0.725 -0.852; C 6.738 -2.176 -0.539; C 6.705 -0.394 -2.309; C 7.099 0.229 0.093; H -1.083 0.134 0.148; H 0.230 0.267 -1.044; H 0.518 0.710 0.664; H -1.452 -2.296 -0.509; H -0.084 -3.447 -0.419; H -0.108 -2.187 -1.682; H 0.317 -2.820 2.002; H 0.578 -1.116 2.459; H -1.045 -1.659 1.947; H 2.420 0.148 -0.451; H 4.318 -2.325 -0.091; H 6.507 -2.442 0.505; H 6.222 -2.886 -1.203; H 7.821 -2.309 -0.685; H 6.423 0.643 -2.543; H 6.163 -1.061 -2.999; H 7.785 -0.517 -2.485; H 6.844 0.013 1.142; H 8.188 0.121 -0.029; H 6.820 1.271 -0.121", "run_times": ["ωB97X-D3(BJ) relaxations of a neutral species, with its vibrations, and its single points in four functionals and with spin–orbit coupling, and its ions at that structure, its Hartree–Fock orbitals and its dipole in small fields, in PySCF (32 atoms): 1,728 s on 16 vCPUs (AMD EPYC).", "ωB97X-D3(BJ) single points of a neutral and its cation, with the neutral's Hartree–Fock orbitals and G0W0 levels, in PySCF (32 atoms): 341 s on 16 vCPUs (Intel Xeon)."]}